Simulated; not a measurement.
{"formula": "Cu5Ge", "space_group": "Cmmm", "property": "plasma frequency and Fermi velocity", "method": {"name": "r²SCAN", "program": "The DFT code and BoltzTraP2 26.3.1", "known_error": "In our tests on 28 metals, its plasma frequencies missed the measured ones by 13% in the median and were mostly too high, most of all in the magnets Fe and FeSn, at 1.7 and 2.6 times the measured."}, "notes": ["BoltzTraP2 interpolated the bands from 3284 irreducible k-points. The sums over the Fermi surface are at 300 K, without spin–orbit coupling. The plasma frequency is Drude's, unscreened. All electrons are taken to have one mean free path λ, which isn't calculated. Correlations that make electrons heavier are left out."], "structure": {"cell": {"a": 3.673, "b": 10.711, "c": 3.671}, "sites": [["Cu", "2a", 0, 0, 0], ["Cu", "4i", 0, 0.3301, 0], ["Cu", "4j", 0, 0.1663, 0.5], ["Ge", "2c", 0.5, 0, 0.5]], "relaxed_in": "r²SCAN", "starting_structure": "a calculated one from the Alexandria database"}, "values": {"plasma_frequency_eV": 7.69, "rms_fermi_velocity_1e5_m_per_s": 9.8, "resistivity_times_mean_free_path_1e-16_ohm_m2": 8.35, "lowest_plasma_frequency_eV": 7.32, "highest_plasma_frequency_eV": 8.2, "resistivity_times_mean_free_path_along_best_axis_1e-16_ohm_m2": 7.45, "resistivity_times_mean_free_path_along_worst_axis_1e-16_ohm_m2": 9.05}, "ground_state": {"method": "r²SCAN", "program": "dft", "energy_above_hull_meV_per_atom": 18, "magnetic_order": "none"}, "notes_on_the_results": {"notes": ["The plasma frequency is 8.20 eV along a, 7.53 along c and 7.32 along b, with a root mean square of 7.69. On their own k-mesh, these sums have 0.28 states per eV and atom at the Fermi level.", "The resistivity times λ is 7.45 × 10⁻¹⁶ Ω m² along a, 8.74 along c and 9.05 along b, with a harmonic mean of 8.35."]}, "run_times": {"this_property": ["r²SCAN single point with band energies, 4 runs (6 atoms, 648 k-points): from 14 s (bands at 170 k-points) to 23 s (bands at 320 k-points) on 4 vCPUs (AMD EPYC), summing to 75 s.", "r²SCAN single point with band energies, 5 runs (6 atoms, 648 k-points): from 12 s (bands at 469 k-points) to 15 s (bands at 1,156 k-points) on 16 vCPUs (AMD EPYC), summing to 68 s.", "BoltzTraP2, band interpolation and Boltzmann transport, 3 runs (6 atoms): from 9 s (3 bands, 170 irreducible k-points) to 17 s (5 bands, 1,156 irreducible k-points) on 4 vCPUs (AMD EPYC), summing to 40 s.", "BoltzTraP2, band interpolation and Boltzmann transport (6 atoms, 5 bands, 3,284 irreducible k-points): 43 s on 32 vCPUs (AMD EPYC).", "Together these used 49 vCPU-minutes."]}}